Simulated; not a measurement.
{"formula": "Bi2Se2S", "space_group": "Pnma", "property": "point defect", "of": {"defect": "Bi vacancy", "site": ["Bi", "4c", 0.0131, 0.25, 0.1656]}, "method": {"name": "HSE06 supercell at one k-point, with the atoms held where r²SCAN+rVV10 left them after a search in PBEsol, and corrected for its size", "program": "VASP 6.6.1, with our DFT code for the band gap and the permittivities, and pydefect 0.10.1 for the correction"}, "notes": ["Charges from +3 to −3 were calculated, in a supercell of 60 atoms whose images lie 11.4 Å apart. There, at one mean-value k-point, away from Γ, VASP relaxed 56 defect structures with PBEsol, and then, with r²SCAN+rVV10, the best at each charge that the defect held. A relaxation stops, often at its first step in the second functional, once it is predicted to gain under 4 meV more in the first or 8 meV in the second, and that gain is counted. One that runs out of steps may have up to 50 meV left. The size correction (after Kumagai and Oba) uses a static permittivity of 21 to 110 by axis. Of two sites it is on the one that is lowest at a charge of −3, by 0.41 eV in PBEsol. Its other charges were started only there, and on another site its levels may differ.", "At a charge of −1 or above, the vacancy's holes can bond the anions around it in many ways. So further starting structures brought those anions together, or moved one towards the empty site. The most promising new structures, if any, were also relaxed in r²SCAN+rVV10, and count where it finds them clearly lower. A still lower one isn't ruled out.", "Only the nearest neighbours are listed, so longer bonds may be left out.", "The remaining notes are on the crystal's structure and ground state.", "Without spin–orbit coupling, the gap in r²SCAN+rVV10 of a compound of Pb, Bi or Po can be far wider than the real one, as it is in PbTe and Bi₂Te₃.", "With spin–orbit coupling a gap in r²SCAN+rVV10 is usually too narrow, so it needn't be nearer the real one than the gap without."], "caution": "Some of these results are doubtful; see the notes after them.", "structure": {"cell": {"a": 11.651, "b": 4.084, "c": 11.366}, "sites": [["Bi", "4c", 0.0131, 0.25, 0.1656], ["Bi", "4c", 0.3387, 0.25, 0.9627], ["Se", "4c", 0.0526, 0.25, 0.6337], ["Se", "4c", 0.2217, 0.25, 0.2994], ["S", "4c", 0.3815, 0.25, 0.5546]], "relaxed_in": "r²SCAN+rVV10", "starting_structure": "a calculated one from the Materials Project"}, "values": {"host_band_gap_eV": 1.54, "stable_charges": null, "transition_levels": [{"charges": "+3/+1", "above_valence_band_eV": 0.51, "below_conduction_band_eV": 1.03}, {"charges": "+1/-3", "above_valence_band_eV": null, "below_conduction_band_eV": null}]}, "ground_state": {"method": "r²SCAN+rVV10", "program": "our DFT code", "energy_above_hull_meV_per_atom": 9, "magnetic_order": "none"}, "notes_on_the_results": {"notes": ["VASP then ran HSE06 on seven of the defect's structures and on the perfect cell, with the atoms held. Those are the states that were stable in r²SCAN or might become so, and the hybrid hasn't tested any other charge. The valence-band top is the perfect cell's highest level, moved by r²SCAN's step from its k-point to the true top, and the gap of 1.5 eV is HSE06's by our DFT code. These values leave out spin–orbit coupling, which narrows the ground state's gap by 0.47 eV.", "As the Fermi level rises through the gap, the defect's charge seems to go from +3 to +1, then −3. (+3/+1) lies 0.51 eV above the valence-band top and 1.03 eV below the conduction-band bottom. It takes more than one electron at once (negative U), and there the charge +2 lies 0.30 eV higher. (+1/−3) isn't settled: at a charge of 0, its electron might trap itself in so polar a crystal, and no distortion that would trap it was calculated. Whatever that state's energy, the charges +1 and −1 cross 0.98 eV above the valence-band top and 0.55 eV below the conduction-band bottom, so the donor level is at least that deep. The charge of −3 may not be stable at all, since the state at a charge of 0 may lie lower.", "Counting from the valence-band top, the study from r²SCAN+rVV10's energies, in the same gap, has (+3/+1) at 0.42 eV; (+1/−3) at 0.74 eV.", "At a charge of −3, its 3 nearest S (at first 2.70 to 2.93 Å away) move by up to 0.4 Å outwards and 0.2 Å inwards, and its 3 nearest Se (at first 2.87 to 3.16 Å away) move by under 0.05 Å on average. At a charge of +1, one S atom nearby moves 2.5 Å, into the empty site, and then has 1 S at 2.05 Å and 1 Se at 2.26 Å. At a charge of +3, one Se atom nearby moves 2.3 Å, into the empty site, and then has 2 S at 2.27 Å, and 4 atoms have between them formed 1 S–S bond of 2.08 Å and 2 S–Se bonds of 2.27 Å.", "These further numbers aren't settled. By HSE06's own states, at +3, +2, +1, 0, −1, −2 and −3, (+1/−3) lies 0.67 eV below the conduction-band bottom, and (+1/0) lies 0.11 eV inside the conduction band.", "The remaining notes are on the crystal's structure and ground state.", "The crystal lies 9 meV per atom above another structure of this formula, one built by analogy with a form of Bi₂Te₂S, in space group R-3m.", "The ground state's band edges weren't searched for again with spin–orbit coupling, so its gap with that may be too wide."], "on_the_method": {"known_error": "This sort of defect wasn't checked systematically, but donors' levels deeper than 0.1 eV were 0.3 eV from measured ones on average, and anion vacancies' 0.5 eV."}}, "run_times": {"this_property": ["Our DFT code, r²SCAN single point, 2 runs (20 atoms): 18 s (20 k-points) and 24 s (84 k-points) on 4 vCPUs.", "Our DFT code, r²SCAN single point with band energies, 3 runs (20 atoms, 20 k-points): from 26 s (bands at 24 k-points) to 33 s (bands at 18 k-points) on 4 vCPUs (Intel Xeon), summing to 91 s.", "Our DFT code, HSE06 single point with band energies (20 atoms, 32 k-points, bands at 4 k-points): 3.4 min on 32 vCPUs (AMD EPYC).", "Our DFT code, r²SCAN single point with band energies (20 atoms, 63 k-points, bands at 4 k-points): 36 s on 4 vCPUs (AMD EPYC).", "Our DFT code, r²SCAN DFPT Γ-point phonons, permittivity and Born charges with their ground state (20 atoms, 40 k-points, further k-points of its own for the field's response): 3.8 min on 16 vCPUs (AMD EPYC).", "pydefect, finite-size charge corrections, 68 runs: 2 to 4 s each on 4 vCPUs, summing to 3.0 min.", "Its runs, timed or not, include those on the perfect crystal, and the semilocal search for the defect's structures."]}}